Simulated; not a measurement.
{"formula": "CsRbNpBr6", "space_group": "P-31c", "property": "electric field gradients and quadrupole couplings", "method": {"name": "r²SCAN+U (U = 1 eV on Np)", "program": "dft", "known_error": "In our tests on 74 crystals, none a known magnet or with a U, 83 quadrupole couplings lay typically 10% from the measured ones, but small ones can be far off, and in four salts with nearly degenerate d orbitals Fe's Mössbauer splittings were mostly 1.6 to 3 times too large."}, "notes": ["The gradients are for atoms at rest. Vzz is the tensor's principal value of largest size. A coupling is the size of eQVzz/h, for the isotope's tabulated quadrupole moment Q (Stone, IAEA, INDC(NDS)-0833, 2021).", "Spin–orbit coupling is left out, which can move the gradients at and beside Np. In our tests it moved some heavy elements' by next to nothing, and Bi's in Bi₂Se₃ by over half.", "The gradients are those of the magnetic state, whose order, uneven filling of the orbitals or slight distortion can give a site a gradient or an asymmetry that the structure's symmetry forbids. Where it makes a site's atoms differ, the largest is given. An NQR line leaves out the hyperfine field of that order, which would split it.", "The remaining notes are on the crystal's structure and ground state.", "The ground state's moments on neptunium are the spins alone, without the orbital moments that spin–orbit coupling brings. The real moments on neptunium, and their order, may be quite different, or they may vanish.", "r²SCAN+U can choose the wrong magnetic order, or give one to a crystal that really has none."], "caution": "The crystal's structure or ground state is in some doubt; see the notes after the results.", "values": {"sites": {"Cs": {"Vzz_1e21_V_per_m2": 3.4, "asymmetry": 0.0, "isotope": "133Cs", "quadrupole_coupling_size_MHz": 0.282, "highest_NQR_line_MHz": 0.06}, "Rb": {"Vzz_1e21_V_per_m2": 2.57, "asymmetry": 0.0, "isotope": "87Rb", "quadrupole_coupling_size_MHz": 8.31, "highest_NQR_line_MHz": 4.15}, "Np": {"Vzz_1e21_V_per_m2": null}, "Br": {"Vzz_1e21_V_per_m2": 12.1, "asymmetry": 0.3, "Vzz_axis": "towards a neighbouring Np", "isotope": "79Br", "quadrupole_coupling_size_MHz": 90.7, "highest_NQR_line_MHz": 46.0}}}, "structure": {"cell": {"a": 8.649, "c": 12.212}, "sites": [["Cs", "2c", "1/3", "2/3", 0.25], ["Rb", "2b", 0, 0, 0], ["Np", "2d", "2/3", "1/3", 0.25], ["Br", "12i", 0.0754, 0.3991, 0.6195]], "relaxed_in": "r²SCAN+U (U = 1 eV on Np)", "starting_structure": "a calculated one from the Alexandria database"}, "ground_state": {"method": "r²SCAN+U", "program": "dft", "energy_above_hull_meV_per_atom": 50, "magnetic_order": "ferromagnetic", "kind_of_order_is_decided_in_this_method": false}, "notes_on_the_results": {"notes": ["In 10²¹ V/m², Vzz comes out as +1.79 (asymmetry 0.00) at Np. That isn't given as a value, since the f shell may be partly filled, and this calculation can't be relied on for which of its orbitals are filled.", "By Löwdin's projections, Br's p orbital along the axis of Vzz holds 1.71 electrons, and the two across it 1.84 each on average. These counts move charge from anions to cations, so they compare only between sites with like neighbours, and to about 0.03 electron. In our tests an imbalance of under 0.2 electron followed the gradient poorly.", "The remaining notes are on the crystal's structure and ground state.", "The magnetic order is undecided, since the lowest states are too close to rank with confidence. The spins lie 7.9 Å or more apart and hardly couple, so they would be paramagnetic at all but the lowest temperatures.", "The gap depends on the order: in r²SCAN+U and on the same k-points, another state, with opposed spins and no net moment, has a gap that is 0.12 eV wider.", "The electrons with a U may settle in several states, and this is the lowest that a search found in this cell."]}, "run_times": {"this_property": ["r²SCAN+U single point with electric field gradients (18 atoms, 48 k-points, spin-polarised): 26 s on 16 vCPUs (Intel Xeon).", "r²SCAN+U single point (18 atoms, 48 k-points, spin-polarised): 41 s on 16 vCPUs (Intel Xeon).", "Together these used 18 vCPU-minutes."]}}